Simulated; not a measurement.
{"formula": "Ca8Rh2In", "space_group": "C2", "property": "electric field gradients and quadrupole couplings", "method": {"name": "r²SCAN", "program": "dft", "known_error": "In our tests on 74 crystals, 83 quadrupole couplings of various elements lay typically 10% from the measured ones, and within 25% four times in five, though small ones can be far off."}, "notes": ["The gradients are for atoms at rest. Vzz is the tensor's principal value of largest size. A coupling is the size of eQVzz/h, for the isotope's tabulated quadrupole moment Q (Stone, IAEA, INDC(NDS)-0833, 2021). A site's number counts its element's sites in the structure's order.", "Spin–orbit coupling is left out, which can move the gradients at and beside In. In our tests it moved some heavy elements' by next to nothing, and Bi's in Bi₂Se₃ by over half."], "caution": "Some of these results are doubtful; see the notes after them.", "values": {"sites": {"Ca1": {"Vzz_1e21_V_per_m2": -1.19, "asymmetry": 0.23, "isotope": "43Ca", "quadrupole_coupling_size_MHz": 1.17, "highest_NQR_line_MHz": 0.25}, "Ca2": {"Vzz_1e21_V_per_m2": 2.75, "asymmetry": 0.72, "isotope": "43Ca", "quadrupole_coupling_size_MHz": 2.72, "highest_NQR_line_MHz": 0.55}, "Ca3": {"Vzz_1e21_V_per_m2": 1.82, "asymmetry": 0.9, "isotope": "43Ca", "quadrupole_coupling_size_MHz": 1.8, "highest_NQR_line_MHz": 0.352}, "Ca4": {"Vzz_1e21_V_per_m2": -3.74, "asymmetry": 0.47, "isotope": "43Ca", "quadrupole_coupling_size_MHz": 3.69, "highest_NQR_line_MHz": 0.772}, "Rh1": {"Vzz_1e21_V_per_m2": 4.09, "asymmetry": 0.21}, "Rh2": {"Vzz_1e21_V_per_m2": -3.41, "asymmetry": 0.51}, "In": {"Vzz_1e21_V_per_m2": 5.45, "asymmetry": 0.43, "Vzz_axis": "at 37° to its shortest bond (to Ca)", "isotope": "115In", "quadrupole_coupling_size_MHz": 102, "highest_NQR_line_MHz": 16.7}}}, "structure": {"cell": {"a": 9.221, "b": 13.779, "c": 6.754, "beta": 124.99}, "sites": [["Ca", "4c", 0.1056, 0, 0.3129], ["Ca", "4c", 0.1546, 0.3708, 0.9034], ["Ca", "4c", 0.2053, 0.643, 0.0184], ["Ca", "4c", 0.2123, 0.75, 0.5156], ["Rh", "2a", 0, 0.1945, 0], ["Rh", "2a", 0, 0.8188, 0], ["In", "2b", 0, 0.5448, 0.5]], "relaxed_in": "r²SCAN", "starting_structure": "a calculated one from the Alexandria database"}, "ground_state": {"method": "r²SCAN", "program": "dft", "energy_above_hull_meV_per_atom": 71, "magnetic_order": "none"}, "notes_on_the_results": {"notes": ["By Löwdin's projections, In's p orbital along the axis of Vzz holds 0.99 electrons, and the two across it 1.00 each on average. These counts move charge from anions to cations, so they compare only between sites with like neighbours, and to about 0.03 electron. In our tests an imbalance of under 0.2 electron followed the gradient poorly.", "At Ca1, Ca2, Ca3, Ca4, Rh1 and Rh2, a coarser mesh of k-points may change the gradient by up to a quarter, or by 0.04 × 10²¹ V/m² where it is small.", "Where the asymmetry is near 1, Vzz's sign and axis say little."]}, "run_times": {"this_property": ["r²SCAN single point with electric field gradients, 2 runs (11 atoms): 25 s (288 k-points) and 39 s (588 k-points) on 16 vCPUs (AMD EPYC).", "r²SCAN single point (11 atoms, 288 k-points): 32 s on 16 vCPUs (AMD EPYC).", "Together these used 26 vCPU-minutes."]}}